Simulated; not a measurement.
{"series": "Zr in conducting carbides, on a metal's site", "what_changes": "the host", "about": "These values are gathered from the members' own records, and the series may have further members that aren't given here. A pair of members is compared in the methods that have both. The methods disagree on it if two put it in opposite orders, each by more than any stated margin, and it's otherwise too close to tell if one is within that margin. Signs are counted likewise. A percentage is null where the mean size is within the margin. Agreement between methods doesn't show that they're right.", "quantities": [{"quantity": "the solution energy from the guest's element, with the replaced atom going to its own pure element, in eV", "methods_and_checks": [{"for": ["Ti₂AlC (Al site)", "Ti₂AlC (Ti site)", "Ti₃SiC₂ (Ti site)", "V₂AlC (Al site)", "V₂AlC (V site)", "NbC (Nb site)", "Mo₂C (Mo site)", "hexagonal MoC (Mo site)", "HfC (Hf site)", "Ta₂AlC (Al site)", "Ta₂AlC (Ta site)", "Ta₂C (Ta site)", "WC (W site)", "W₂C (W site)"], "about": "Calculated in the DFT code at 0 K, at r²SCAN's structures, which began from a learned potential's search. The other methods are single points. These solution energies haven't been checked against measurements."}, {"for": ["VC (V site)"], "about": "The other methods are single points. These solution energies haven't been checked against measurements."}], "members": [{"member": "Ti₂AlC (Al site)", "r²SCAN": 1.32, "PBEsol": 1.22, "RPBE": 1.29, "optB86b-vdW": 1.25}, {"member": "Ti₂AlC (Ti site)", "r²SCAN": 0.46, "PBEsol": 0.44, "RPBE": 0.36, "optB86b-vdW": 0.4}, {"member": "Ti₃SiC₂ (Ti site)", "r²SCAN": 0.37, "PBEsol": 0.41, "RPBE": 0.31, "optB86b-vdW": 0.38}, {"member": "VC (V site)"}, {"member": "V₂AlC (Al site)", "r²SCAN": 1.05, "PBEsol": 1.04, "RPBE": 1.0, "optB86b-vdW": 1.01}, {"member": "V₂AlC (V site)", "r²SCAN": 0.6, "PBEsol": 0.58, "RPBE": 0.49, "optB86b-vdW": 0.5}, {"member": "NbC (Nb site)", "note": "Its own record lists a doubt.", "r²SCAN": -0.78, "PBEsol": -0.66, "RPBE": -0.67, "optB86b-vdW": -0.73}, {"member": "Mo₂C (Mo site)", "r²SCAN": -0.94, "PBEsol": -0.78, "RPBE": -0.79, "optB86b-vdW": -0.85}, {"member": "hexagonal MoC (Mo site)", "r²SCAN": 0.76, "PBEsol": 0.9, "RPBE": 0.8, "optB86b-vdW": 0.75}, {"member": "HfC (Hf site)", "r²SCAN": 0.18, "PBEsol": 0.16, "RPBE": 0.12, "optB86b-vdW": 0.14}, {"member": "Ta₂AlC (Al site)", "r²SCAN": 0.82, "PBEsol": 0.85, "RPBE": 0.79, "optB86b-vdW": 0.84}, {"member": "Ta₂AlC (Ta site)", "r²SCAN": -0.41, "PBEsol": -0.38, "RPBE": -0.4, "optB86b-vdW": -0.43}, {"member": "Ta₂C (Ta site)", "r²SCAN": 0.16, "PBEsol": 0.26, "RPBE": 0.21, "optB86b-vdW": 0.19}, {"member": "WC (W site)", "note": "Its own record lists a doubt.", "r²SCAN": 1.08, "PBEsol": 1.08, "RPBE": 1.03, "optB86b-vdW": 0.94}, {"member": "W₂C (W site)", "r²SCAN": -1.37, "PBEsol": -1.22, "RPBE": -1.22, "optB86b-vdW": -1.28}]}, {"quantity": "the migration barrier of the guest and a vacancy as a pair, along the easiest direction, in eV", "methods_and_checks": [{"for": ["Ti₂AlC (Al site)", "V₂AlC (Al site)", "NbC (Nb site)", "Mo₂C (Mo site)", "hexagonal MoC (Mo site)", "HfC (Hf site)", "Ta₂AlC (Al site)", "Ta₂C (Ta site)", "WC (W site)", "W₂C (W site)"], "about": "Calculated in the DFT code at 0 K, at r²SCAN's structures, which began from a learned potential's search. The other methods are single points. In compounds, activation energies were on average 51% off the measured ones, and 9 of 10 were too high. That misses our mark for the values."}, {"for": ["VC (V site)"], "about": "The other methods are single points. In compounds, activation energies were on average 51% off the measured ones, and 9 of 10 were too high. That misses our mark for the values."}], "members": [{"member": "Ti₂AlC (Al site)", "note": "A host atom's hop limits the path, and atoms can take wrong sites well under its top. Cycles with two host atoms on wrong sites weren't tried, so the barrier is an upper bound. Its own record lists a doubt.", "r²SCAN": 0.88, "PBEsol": 0.89, "RPBE": 0.86, "optB86b-vdW": 0.85}, {"member": "VC (V site)"}, {"member": "V₂AlC (Al site)", "note": "A host atom's hop limits the path, and atoms can take wrong sites well under its top. Cycles with two host atoms on wrong sites weren't tried, so the barrier is an upper bound. Its own record lists a doubt.", "r²SCAN": 0.92, "PBEsol": 0.83, "RPBE": 0.81, "optB86b-vdW": 0.82}, {"member": "NbC (Nb site)", "note": "Its own record lists a doubt.", "r²SCAN": 4.96, "PBEsol": 5.28, "optB86b-vdW": 5.11}, {"member": "Mo₂C (Mo site)", "r²SCAN": 2.6, "PBEsol": 2.72, "RPBE": 2.59, "optB86b-vdW": 2.59}, {"member": "hexagonal MoC (Mo site)", "r²SCAN": 3.02, "PBEsol": 3.18, "RPBE": 2.94, "optB86b-vdW": 3.08}, {"member": "HfC (Hf site)", "note": "Its own record lists a doubt.", "r²SCAN": 4.98, "PBEsol": 4.89, "RPBE": 4.72, "optB86b-vdW": 4.81}, {"member": "Ta₂AlC (Al site)", "note": "Its own record lists a doubt.", "r²SCAN": 1.41, "PBEsol": 1.18, "RPBE": 1.25, "optB86b-vdW": 1.25}, {"member": "Ta₂C (Ta site)", "r²SCAN": 3.58, "PBEsol": 3.55, "RPBE": 3.44, "optB86b-vdW": 3.47}, {"member": "WC (W site)", "note": "Its own record lists a doubt.", "r²SCAN": 3.91, "PBEsol": 3.98, "RPBE": 3.79, "optB86b-vdW": 3.9}, {"member": "W₂C (W site)", "r²SCAN": 3.12, "PBEsol": 3.22, "RPBE": 3.08, "optB86b-vdW": 3.06}]}, {"quantity": "the activation energy at a fixed concentration of vacancies, in eV", "methods_and_checks": [{"for": ["Ti₂AlC (Al site)", "V₂AlC (Al site)", "NbC (Nb site)", "Mo₂C (Mo site)", "hexagonal MoC (Mo site)", "HfC (Hf site)", "Ta₂AlC (Al site)", "Ta₂C (Ta site)", "WC (W site)", "W₂C (W site)"], "about": "Calculated in the DFT code at 0 K, at r²SCAN's structures, which began from a learned potential's search. The other methods are single points. In compounds, activation energies were on average 51% off the measured ones, and 9 of 10 were too high. That misses our mark for the values."}, {"for": ["VC (V site)"], "about": "The other methods are single points. In compounds, activation energies were on average 51% off the measured ones, and 9 of 10 were too high. That misses our mark for the values."}], "members": [{"member": "Ti₂AlC (Al site)", "note": "A host atom's hop limits the path, and atoms can take wrong sites well under its top. Cycles with two host atoms on wrong sites weren't tried, so the barrier is an upper bound. Its own record lists a doubt.", "r²SCAN": 0.87, "PBEsol": 0.87, "RPBE": 0.84, "optB86b-vdW": 0.83}, {"member": "VC (V site)"}, {"member": "V₂AlC (Al site)", "note": "A host atom's hop limits the path, and atoms can take wrong sites well under its top. Cycles with two host atoms on wrong sites weren't tried, so the barrier is an upper bound. Its own record lists a doubt.", "r²SCAN": 0.89, "PBEsol": 0.81, "RPBE": 0.79, "optB86b-vdW": 0.79}, {"member": "NbC (Nb site)", "note": "Its own record lists a doubt.", "r²SCAN": 4.99, "PBEsol": 5.33, "RPBE": 4.85, "optB86b-vdW": 5.16}, {"member": "Mo₂C (Mo site)", "r²SCAN": 2.54, "PBEsol": 2.68, "RPBE": 2.54, "optB86b-vdW": 2.54}, {"member": "hexagonal MoC (Mo site)", "r²SCAN": 2.48, "PBEsol": 2.66, "RPBE": 2.46, "optB86b-vdW": 2.61}, {"member": "HfC (Hf site)", "note": "Its own record lists a doubt.", "r²SCAN": 4.92, "RPBE": 4.67, "optB86b-vdW": 4.76}, {"member": "Ta₂AlC (Al site)", "note": "Its own record lists a doubt.", "r²SCAN": 1.18, "PBEsol": 1.04, "RPBE": 1.06, "optB86b-vdW": 1.05}, {"member": "Ta₂C (Ta site)", "r²SCAN": 3.27, "PBEsol": 3.14, "RPBE": 3.11, "optB86b-vdW": 3.11}, {"member": "WC (W site)", "note": "Its own record lists a doubt.", "r²SCAN": 3.2, "PBEsol": 3.34, "RPBE": 3.15, "optB86b-vdW": 3.28}, {"member": "W₂C (W site)", "r²SCAN": 3.02, "PBEsol": 3.14, "RPBE": 2.99, "optB86b-vdW": 2.98}]}, {"quantity": "the binding energy of the lowest pair of the guest and a vacancy, positive where they attract, in eV", "methods_and_checks": [{"for": ["Ti₂AlC (Al site)", "V₂AlC (Al site)", "NbC (Nb site)", "Mo₂C (Mo site)", "hexagonal MoC (Mo site)", "HfC (Hf site)", "Ta₂AlC (Al site)", "Ta₂C (Ta site)", "WC (W site)", "W₂C (W site)"], "about": "Calculated in the DFT code at 0 K, at r²SCAN's structures, which began from a learned potential's search. The other methods are single points. In compounds, activation energies were on average 51% off the measured ones, and 9 of 10 were too high. That misses our mark for the values."}, {"for": ["VC (V site)"], "about": "The other methods are single points. In compounds, activation energies were on average 51% off the measured ones, and 9 of 10 were too high. That misses our mark for the values."}], "members": [{"member": "Ti₂AlC (Al site)", "note": "A host atom's hop limits the path, and atoms can take wrong sites well under its top. Cycles with two host atoms on wrong sites weren't tried, so the barrier is an upper bound. Its own record lists a doubt.", "r²SCAN": 0.01, "PBEsol": 0.02, "RPBE": 0.02, "optB86b-vdW": 0.03}, {"member": "VC (V site)"}, {"member": "V₂AlC (Al site)", "note": "A host atom's hop limits the path, and atoms can take wrong sites well under its top. Cycles with two host atoms on wrong sites weren't tried, so the barrier is an upper bound. Its own record lists a doubt.", "r²SCAN": 0.03, "PBEsol": 0.02, "RPBE": 0.02, "optB86b-vdW": 0.02}, {"member": "NbC (Nb site)", "note": "Its own record lists a doubt.", "r²SCAN": -0.03, "PBEsol": -0.05, "RPBE": -0.04, "optB86b-vdW": -0.04}, {"member": "Mo₂C (Mo site)", "r²SCAN": 0.06, "PBEsol": 0.05, "RPBE": 0.05, "optB86b-vdW": 0.05}, {"member": "hexagonal MoC (Mo site)", "r²SCAN": 0.53, "PBEsol": 0.52, "RPBE": 0.48, "optB86b-vdW": 0.47}, {"member": "HfC (Hf site)", "note": "Its own record lists a doubt.", "r²SCAN": 0.07, "PBEsol": 0.06, "RPBE": 0.05, "optB86b-vdW": 0.06}, {"member": "Ta₂AlC (Al site)", "note": "Its own record lists a doubt.", "r²SCAN": 0.22, "PBEsol": 0.14, "RPBE": 0.19, "optB86b-vdW": 0.19}, {"member": "Ta₂C (Ta site)", "r²SCAN": 0.31, "PBEsol": 0.41, "RPBE": 0.33, "optB86b-vdW": 0.36}, {"member": "WC (W site)", "note": "Its own record lists a doubt.", "r²SCAN": 0.71, "PBEsol": 0.64, "RPBE": 0.65, "optB86b-vdW": 0.62}, {"member": "W₂C (W site)", "r²SCAN": 0.1, "PBEsol": 0.08, "RPBE": 0.08, "optB86b-vdW": 0.08}]}]}